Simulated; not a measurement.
{"formula": "Cu2IrO6", "space_group": "Pnnm", "property": "plasma frequency and Fermi velocity", "method": {"name": "r²SCAN", "program": "The DFT code and BoltzTraP2 26.3.1", "known_error": "In our tests on 28 metals, its plasma frequencies missed the measured ones by 13% in the median and were mostly too high, most of all in the magnets Fe and FeSn, at 1.7 and 2.6 times the measured."}, "notes": ["BoltzTraP2 interpolated the bands from 192 irreducible k-points. The sums over the Fermi surface are at 300 K, without spin–orbit coupling. The plasma frequency is Drude's, unscreened. All electrons are taken to have one mean free path λ, which isn't calculated. Correlations that make electrons heavier are left out.", "The remaining notes are on the crystal's structure and ground state.", "r²SCAN binds monovalent Cu in oxides too weakly against divalent Cu and the metal, by about 0.1 eV for each Cu atom in our test against measurement. So it makes Cu₂O unstable against CuO and Cu, though the real one is stable."], "caution": "The crystal's structure or ground state is in some doubt; see the notes after the results.", "values": {"plasma_frequency_eV": 1.83, "rms_fermi_velocity_1e5_m_per_s": 1.58, "resistivity_times_mean_free_path_1e-16_ohm_m2": 25.9, "lowest_plasma_frequency_eV": 1.29, "highest_plasma_frequency_eV": 2.39, "resistivity_times_mean_free_path_along_best_axis_1e-16_ohm_m2": 15.5, "resistivity_times_mean_free_path_along_worst_axis_1e-16_ohm_m2": 42.8}, "structure": {"cell": {"a": 4.377, "b": 5.331, "c": 8.04}, "sites": [["Cu", "4e", 0, 0, 0.1823], ["Ir", "2c", 0, 0.5, 0], ["O", "4g", 0.2032, 0.1645, 0], ["O", "8h", 0.2446, 0.6491, 0.164]], "relaxed_in": "r²SCAN", "starting_structure": "a calculated one from the Alexandria database"}, "ground_state": {"method": "r²SCAN", "program": "dft", "energy_above_hull_meV_per_atom": 118, "magnetic_order": "none"}, "notes_on_the_results": {"notes": ["The plasma frequency is 2.39 eV along b, 1.62 along c and 1.29 along a, with a root mean square of 1.83. On their own k-mesh, these sums have 0.53 states per eV and atom at the Fermi level.", "The resistivity times λ is 15.5 × 10⁻¹⁶ Ω m² along b, 35.9 along c and 42.8 along a, with a harmonic mean of 25.9.", "The remaining notes are on the crystal's structure and ground state.", "By the formula's charges, there are holes on its Cu or its anions, which r²SCAN may spread too far. So the real crystal may have moments or a gap, as most other salts with such holes do in our calculations."]}, "run_times": {"this_property": ["r²SCAN single point with band energies, 3 runs (18 atoms, 240 k-points): from 12 s (bands at 84 k-points) to 24 s (bands at 320 k-points) on 16 vCPUs (AMD EPYC), summing to 49 s.", "BoltzTraP2, band interpolation and Boltzmann transport, 2 runs (18 atoms, 6 bands): 4 s (84 irreducible k-points) and 4 s (192 irreducible k-points) on 4 vCPUs (AMD EPYC).", "Together these used 14 vCPU-minutes."]}}